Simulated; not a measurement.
{"formula": "Cu2GeTe3", "space_group": "Imm2", "property": "dilute substitutional solute", "of": {"solute": "As"}, "method": {"name": "r²SCAN+rVV10 supercell, relaxed in a fixed cell and corrected for its strain", "program": "dft", "known_error": "In pure non-magnetic metals, plain r²SCAN missed 22 measured heats of solution by 0.13 eV on average and up to 0.5, 32 changes of volume by 0.6 Å³ and up to 3.8, with transition metals' the worst, and 18 bindings with a vacancy by 0.07 eV and up to 0.2, and all three heats at saturation were 0.3 to 0.7 eV too high; no compound was checked."}, "notes": ["One atom of As took the place of one of Te or Ge or Cu in a supercell of 48 atoms that repeats every 10.4 Å, and the atoms were relaxed in the fixed cell. Each of four unlike sites was calculated.", "An element's sites are numbered in the order in which the structure lists them.", "The values leave out spin–orbit coupling.", "The remaining notes are on the crystal's structure and ground state.", "r²SCAN+rVV10 puts Cu's and Ag's filled d levels too high, so such a compound's gap is typically 0.6 to 1.1 eV too narrow, and can close."], "values": {"replaces": "Te", "site": ["Te", "2b", 0, 0.5, 0.2434], "heat_of_solution_from_its_element_eV": -0.1, "chemical_potential_of_the_replaced_atom_for_that_heat_from_its_element_eV": -0.14, "heat_of_solution_at_saturation_eV": 0.01, "change_of_volume_Å3_per_solute_atom": -15.1}, "structure": {"cell": {"a": 4.272, "b": 12.591, "c": 5.883}, "sites": [["Cu", "4d", 0, 0.3326, 0], ["Ge", "2a", 0, 0, 0.0245], ["Te", "2b", 0, 0.5, 0.2434], ["Te", "4d", 0, 0.1729, 0.2673]], "relaxed_in": "r²SCAN+rVV10", "starting_structure": "a calculated one from the Materials Project"}, "ground_state": {"method": "r²SCAN+rVV10", "program": "dft", "energy_above_hull_meV_per_atom": 15, "magnetic_order": "none"}, "notes_on_the_results": {"notes": ["Its heat of solution on Te1 is −0.10 eV, counted from grey As (space group R-3m), so dissolving it gives off heat. That is for the growth of the host that favours the solute most, with a chemical potential, counted from the element at 0 K, of −0.14 eV for Te, in equilibrium with elemental Ge and solid GeTe from Alexandria. The heat would be 0.31 eV on Te2, 0.51 eV on Ge and 1.89 eV on Cu, in the growth that favours each. So those differences needn't be site preferences. The As prefers the site of Te1 to that of Ge by 0.75 eV where the host is grown poorest in Te, and the site of Te1 to that of Ge by 0.47 eV where it is poorest in Ge or Cu. At saturation the heat on Te1 is 0.01 eV, with chemical potentials, counted from the elements at 0 K, of −0.07 eV for As and −0.09 eV for Te, in equilibrium with solid GeTe from Alexandria and solid GeAs from the Materials Project. That heat depends on how stable solid GeTe really is, for which only a predicted structure was used. With little or no cost even then, it may dissolve far beyond the dilute limit, or form a compound that isn't listed.", "With the As on Te1, relaxing moves the nearest atoms: 2 Cu by 0.17 Å inwards; 2 Ge by 0.23 Å inwards. The As ends 0.03 Å off the site, and as nearest neighbours has 2 Cu at 2.36 Å and 2 Ge at 2.49 Å. By the cell's stress and the host's bulk modulus, each atom of As would shrink the crystal by 15.1 Å³, or 57% of a mean atom's volume. For the fixed cell's strain, 0.02 eV has been taken off its energy there. This state has no moments, and no run started with one on the solute.", "On Te2 the As would change the volume by −14.1 Å³, and has 3 Cu at 2.35 Å and 1 Ge at 2.40 Å. On Ge it would change the volume by +3.4 Å³, and has 4 Te at 2.66 to 2.84 Å. On Cu it would change the volume by +24.5 Å³, and has 4 Te at 2.71 to 2.97 Å.", "No site between the atoms was calculated. Each cell was relaxed again after the As had been pushed 0.3 Å off its place, so that no symmetry could hold it. That gained no more than 0.02 eV. A lower form may still have been missed. Zero-point motion and the entropy of vibrations are left out."]}, "run_times": {"this_property": ["Choice of a supercell: 3 s on 16 vCPUs (AMD EPYC).", "r²SCAN+rVV10 single point (6 atoms, 1,024 k-points): 24 s on 4 vCPUs (Intel Xeon 6975P-C).", "r²SCAN+rVV10 single point, 10 runs: from 11 s (6 atoms, 1,024 k-points) to 3.0 min (48 atoms, 128 k-points) on 16 vCPUs (AMD EPYC), summing to 14 min.", "r²SCAN+rVV10 relaxation in a fixed cell, 12 runs (48 atoms, 16 k-points): from 44 s (7 steps) to 2.2 min (9 steps) on 16 vCPUs (AMD EPYC), summing to 14 min.", "Together these used 7.5 vCPU-hours.", "Its runs, timed or not, include those on the perfect crystal, but not any shared ones behind its elements' energies and its competing phases."]}}